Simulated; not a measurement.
{"formula": "TiBe12", "space_group": "I4/mmm", "property": "the elastic constants, and the bulk, shear and Young's moduli", "method": {"name": "small strains, starting from the crystal as relaxed in rVV10", "program": "VASP 6.6.1", "run_in": "rVV10", "as_run": ["VASP strained the relaxed crystal, in rVV10."], "in_general": "The cell is strained slightly along each independent direction, its atoms are relaxed, and the elastic constants are read from the stresses, in the ground state's own method and magnetic order. The moduli are Hill's means for a dense polycrystal at 0 K. They say how a perfect crystal gives at first, and nothing of when it yields or breaks. Our DFT code, VASP or ABINIT gives the forces and stresses, and our own scripts fit the constants to them. Outside our DFT code they also relax the atoms, and they correct VASP's stress for its cutoff."}, "notes": ["VASP strained the relaxed crystal, in rVV10."], "values": {"bulk_modulus_in_GPa": 131, "shear_modulus_in_GPa": 139, "Young's_modulus_in_GPa": 308}, "structure": {"cell": {"a": 7.309, "c": 4.124}, "sites": [["Ti", "2a", 0, 0, 0], ["Be", "8f", 0.25, 0.25, 0.25], ["Be", "8i", 0.3518, 0, 0], ["Be", "8j", 0.282, 0.5, 0]], "relaxed_in": "rVV10", "starting_structure": "a calculated one from the Materials Project"}, "notes_on_the_results": {"notes": ["Elastic constants in GPa (atoms relaxed under strains of about 2%, x along a and y in the plane of a and b): C₁₁ = 366, C₁₂ = −0.2, C₁₃ = 33.4, C₃₃ = 312, C₄₄ = 129, C₆₆ = 119.", "A polycrystal, by Hill's mean: bulk modulus 131 GPa, shear modulus 139 GPa, Young's modulus 308 GPa, Poisson's ratio 0.11."]}, "run_times": {"this_calculation": ["The learned potential PET-OMat, finite-difference Hessian to precondition DFT's relaxation, 4 runs (13 atoms): 10 to 12 s each on 4 vCPUs (AMD EPYC), summing to 45 s.", "VASP, rVV10 relaxation in a fixed cell for the elastic constants, 4 runs (13 atoms, 14×14×14 k-mesh): from 7.5 min (2 steps) to 24 min (3 steps) on 16 vCPUs, summing to 57 min.", "Together these used 15 vCPU-hours."]}}